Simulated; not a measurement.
{"formula": "KTh2(PO4)3", "space_group": "C2/c", "property": "infrared spectrum", "method": {"name": "r²SCAN, from the harmonic vibrations at Γ and the Born charges", "program": "dft", "known_error": "In our tests of r²SCAN on 200 measured infrared and Raman lines of 41 crystals, half of the frequencies were within 1.6% and nine in ten within 7%, soft ones worst, but no intensity was compared with a measurement."}, "notes": ["By symmetry, the optical modes are 26Ag + 28Bg, seen in Raman spectra alone; and 25Au + 26Bu, seen in infrared spectra alone.", "Only a few kinds of bond are examined in naming a mode's motion, so it may also stretch others.", "The lines are at their harmonic, transverse frequencies, and a negative one is imaginary. Stability away from Γ wasn't calculated. Intensities are areas, averaged over directions and for a mole of the formula as it's written. A relative one has the largest as 100, and is null where symmetry forbids the line. Brackets give the direction of the field that is absorbed. Only the main shares of the kinetic energy are given.", "The values leave out spin–orbit coupling.", "The remaining notes are on the crystal's structure and ground state.", "The gap in r²SCAN is typically 20 to 30% too narrow, by our tests."], "caution": "Some of these results are doubtful; see the notes after them.", "values": {"infrared_active_lines": 51, "strongest_line_cm-1": null, "as_calculated_for_the_unstable_structure": {"strongest_line_cm-1": 1083, "its_intensity_km_per_mol": 2513, "total_intensity_km_per_mol": 14974, "highest_polar_longitudinal_frequency_cm-1": 1192, "lines": [{"frequency_cm-1": -32, "symmetry": "Bu (⊥ b)", "relative_intensity": 2, "raman_active": false, "kinetic_energy": "K 95%"}, {"frequency_cm-1": 44, "symmetry": "Bg", "relative_intensity": null, "raman_active": true, "kinetic_energy": "K 98%"}, {"frequency_cm-1": 61, "symmetry": "Bg", "relative_intensity": null, "raman_active": true, "kinetic_energy": "Th 61%, O 34%"}, {"frequency_cm-1": 80, "symmetry": "Ag", "relative_intensity": null, "raman_active": true, "kinetic_energy": "Th 86%"}, {"frequency_cm-1": 81, "symmetry": "Bu (⊥ b)", "relative_intensity": 0, "raman_active": false, "kinetic_energy": "Th 57%, O 31%"}, {"frequency_cm-1": 89, "symmetry": "Au (∥ b)", "relative_intensity": 0, "raman_active": false, "kinetic_energy": "Th 76%"}, {"frequency_cm-1": 94, "symmetry": "Bg", "relative_intensity": null, "raman_active": true, "kinetic_energy": "Th 69%, O 21%"}, {"frequency_cm-1": 100, "symmetry": "Ag", "relative_intensity": null, "raman_active": true, "kinetic_energy": "Th 69%"}, {"frequency_cm-1": 102, "symmetry": "Bu (⊥ b)", "relative_intensity": 0, "raman_active": false, "kinetic_energy": "O 60%, Th 24%, P 16%"}, {"frequency_cm-1": 105, "symmetry": "Ag", "relative_intensity": null, "raman_active": true, "kinetic_energy": "K 36%, O 27%, Th 21%"}, {"frequency_cm-1": 109, "symmetry": "Bg", "relative_intensity": null, "raman_active": true, "kinetic_energy": "O 65%, Th 32%", "motion": "turns PO₄ groups"}, {"frequency_cm-1": 115, "symmetry": "Au (∥ b)", "relative_intensity": 0, "raman_active": false, "kinetic_energy": "K 38%, Th 25%, O 23%"}, {"frequency_cm-1": 122, "symmetry": "Bg", "relative_intensity": null, "raman_active": true, "kinetic_energy": "K 37%, Th 34%, O 22%"}, {"frequency_cm-1": 130, "symmetry": "Bg", "relative_intensity": null, "raman_active": true, "kinetic_energy": "O 58%, Th 33%"}, {"frequency_cm-1": 135, "symmetry": "Bu (⊥ b)", "relative_intensity": 2, "raman_active": false, "kinetic_energy": "K 75%"}, {"frequency_cm-1": 139, "symmetry": "Bg", "relative_intensity": null, "raman_active": true, "kinetic_energy": "K 46%, Th 31%, O 21%"}, {"frequency_cm-1": 141, "symmetry": "Ag", "relative_intensity": null, "raman_active": true, "kinetic_energy": "Th 70%, O 20%"}, {"frequency_cm-1": 150, "symmetry": "Au (∥ b)", "relative_intensity": 2, "raman_active": false, "kinetic_energy": "Th 66%, O 23%"}, {"frequency_cm-1": 151, "symmetry": "Bu (⊥ b)", "relative_intensity": 26, "raman_active": false, "kinetic_energy": "O 52%, Th 29%"}, {"frequency_cm-1": 162, "symmetry": "Ag", "relative_intensity": null, "raman_active": true, "kinetic_energy": "O 50%, K 32%"}, {"frequency_cm-1": 165, "symmetry": "Au (∥ b)", "relative_intensity": 0, "raman_active": false, "kinetic_energy": "O 44%, K 38%, P 16%"}, {"frequency_cm-1": 170, "symmetry": "Bg", "relative_intensity": null, "raman_active": true, "kinetic_energy": "O 71%, P 16%"}, {"frequency_cm-1": 171, "symmetry": "Ag", "relative_intensity": null, "raman_active": true, "kinetic_energy": "O 81%", "motion": "turns PO₄ groups"}, {"frequency_cm-1": 178, "symmetry": "Ag", "relative_intensity": null, "raman_active": true, "kinetic_energy": "O 62%, P 22%", "motion": "shifts PO₄ groups"}, {"frequency_cm-1": 180, "symmetry": "Au (∥ b)", "relative_intensity": 0, "raman_active": false, "kinetic_energy": "O 76%"}, {"frequency_cm-1": 181, "symmetry": "Bu (⊥ b)", "relative_intensity": 2, "raman_active": false, "kinetic_energy": "O 82%", "motion": "turns PO₄ groups"}, {"frequency_cm-1": 184, "symmetry": "Bg", "relative_intensity": null, "raman_active": true, "kinetic_energy": "O 80%", "motion": "turns PO₄ groups"}, {"frequency_cm-1": 188, "symmetry": "Au (∥ b)", "relative_intensity": 10, "raman_active": false, "kinetic_energy": "O 54%, Th 19%, P 17%"}, {"frequency_cm-1": 192, "symmetry": "Bu (⊥ b)", "relative_intensity": 2, "raman_active": false, "kinetic_energy": "O 84%", "motion": "turns PO₄ groups"}, {"frequency_cm-1": 193, "symmetry": "Ag", "relative_intensity": null, "raman_active": true, "kinetic_energy": "O 66%, P 23%", "motion": "shifts PO₄ groups"}, {"frequency_cm-1": 203, "symmetry": "Bu (⊥ b)", "relative_intensity": 27, "raman_active": false, "kinetic_energy": "O 55%, Th 31%"}, {"frequency_cm-1": 208, "symmetry": "Bg", "relative_intensity": null, "raman_active": true, "kinetic_energy": "O 73%, P 22%", "motion": "shifts PO₄ groups"}, {"frequency_cm-1": 213, "symmetry": "Bg", "relative_intensity": null, "raman_active": true, "kinetic_energy": "O 82%", "motion": "turns PO₄ groups"}, {"frequency_cm-1": 216, "symmetry": "Au (∥ b)", "relative_intensity": 2, "raman_active": false, "kinetic_energy": "O 81%", "motion": "turns PO₄ groups"}, {"frequency_cm-1": 218, "symmetry": "Ag", "relative_intensity": null, "raman_active": true, "kinetic_energy": "O 78%", "motion": "turns PO₄ groups"}, {"frequency_cm-1": 222, "symmetry": "Au (∥ b)", "relative_intensity": 17, "raman_active": false, "kinetic_energy": "O 78%"}, {"frequency_cm-1": 224, "symmetry": "Bu (⊥ b)", "relative_intensity": 2, "raman_active": false, "kinetic_energy": "O 91%", "motion": "turns PO₄ groups"}, {"frequency_cm-1": 233, "symmetry": "Au (∥ b)", "relative_intensity": 0, "raman_active": false, "kinetic_energy": "O 92%", "motion": "turns PO₄ groups"}, {"frequency_cm-1": 234, "symmetry": "Ag", "relative_intensity": null, "raman_active": true, "kinetic_energy": "O 81%", "motion": "stretches Th–O"}, {"frequency_cm-1": 238, "symmetry": "Bg", "relative_intensity": null, "raman_active": true, "kinetic_energy": "O 81%"}, {"frequency_cm-1": 242, "symmetry": "Ag", "relative_intensity": null, "raman_active": true, "kinetic_energy": "O 88%", "motion": "turns PO₄ groups"}, {"frequency_cm-1": 245, "symmetry": "Au (∥ b)", "relative_intensity": 14, "raman_active": false, "kinetic_energy": "O 80%", "motion": "turns PO₄ groups"}, {"frequency_cm-1": 248, "symmetry": "Bu (⊥ b)", "relative_intensity": 7, "raman_active": false, "kinetic_energy": "O 92%", "motion": "turns PO₄ groups"}, {"frequency_cm-1": 256, "symmetry": "Bg", "relative_intensity": null, "raman_active": true, "kinetic_energy": "O 84%", "motion": "stretches Th–O"}, {"frequency_cm-1": 260, "symmetry": "Au (∥ b)", "relative_intensity": 4, "raman_active": false, "kinetic_energy": "O 89%", "motion": "turns PO₄ groups"}, {"frequency_cm-1": 261, "symmetry": "Bu (⊥ b)", "relative_intensity": 7, "raman_active": false, "kinetic_energy": "O 75%, P 23%", "motion": "shifts PO₄ groups"}, {"frequency_cm-1": 265, "symmetry": "Bg", "relative_intensity": null, "raman_active": true, "kinetic_energy": "O 75%, P 20%", "motion": "shifts PO₄ groups"}, {"frequency_cm-1": 271, "symmetry": "Bu (⊥ b)", "relative_intensity": 0, "raman_active": false, "kinetic_energy": "O 82%"}, {"frequency_cm-1": 289, "symmetry": "Bg", "relative_intensity": null, "raman_active": true, "kinetic_energy": "O 69%, P 28%", "motion": "shifts PO₄ groups"}, {"frequency_cm-1": 289, "symmetry": "Ag", "relative_intensity": null, "raman_active": true, "kinetic_energy": "O 99%", "motion": "turns PO₄ groups"}, {"frequency_cm-1": 293, "symmetry": "Bu (⊥ b)", "relative_intensity": 5, "raman_active": false, "kinetic_energy": "O 81%, P 18%", "motion": "stretches Th–O"}, {"frequency_cm-1": 371, "symmetry": "Au (∥ b)", "relative_intensity": 0, "raman_active": false, "kinetic_energy": "O 99%", "motion": "bends PO₄ groups"}, {"frequency_cm-1": 379, "symmetry": "Ag", "relative_intensity": null, "raman_active": true, "kinetic_energy": "O 100%", "motion": "bends PO₄ groups"}, {"frequency_cm-1": 381, "symmetry": "Bu (⊥ b)", "relative_intensity": 0, "raman_active": false, "kinetic_energy": "O 98%", "motion": "bends PO₄ groups"}, {"frequency_cm-1": 401, "symmetry": "Bg", "relative_intensity": null, "raman_active": true, "kinetic_energy": "O 99%", "motion": "bends PO₄ groups"}, {"frequency_cm-1": 410, "symmetry": "Au (∥ b)", "relative_intensity": 0, "raman_active": false, "kinetic_energy": "O 96%", "motion": "bends PO₄ groups"}, {"frequency_cm-1": 419, "symmetry": "Ag", "relative_intensity": null, "raman_active": true, "kinetic_energy": "O 97%", "motion": "bends PO₄ groups"}, {"frequency_cm-1": 441, "symmetry": "Ag", "relative_intensity": null, "raman_active": true, "kinetic_energy": "O 99%", "motion": "bends PO₄ groups"}, {"frequency_cm-1": 451, "symmetry": "Au (∥ b)", "relative_intensity": 1, "raman_active": false, "kinetic_energy": "O 98%", "motion": "bends PO₄ groups"}, {"frequency_cm-1": 463, "symmetry": "Bu (⊥ b)", "relative_intensity": 3, "raman_active": false, "kinetic_energy": "O 96%", "motion": "bends PO₄ groups"}, {"frequency_cm-1": 477, "symmetry": "Bg", "relative_intensity": null, "raman_active": true, "kinetic_energy": "O 93%", "motion": "bends PO₄ groups"}, {"frequency_cm-1": 488, "symmetry": "Au (∥ b)", "relative_intensity": 0, "raman_active": false, "kinetic_energy": "O 96%", "motion": "bends PO₄ groups"}, {"frequency_cm-1": 490, "symmetry": "Ag", "relative_intensity": null, "raman_active": true, "kinetic_energy": "O 97%", "motion": "bends PO₄ groups"}, {"frequency_cm-1": 518, "symmetry": "Au (∥ b)", "relative_intensity": 8, "raman_active": false, "kinetic_energy": "O 69%, P 31%", "motion": "bends PO₄ groups"}, {"frequency_cm-1": 525, "symmetry": "Ag", "relative_intensity": null, "raman_active": true, "kinetic_energy": "O 70%, P 29%", "motion": "bends PO₄ groups"}, {"frequency_cm-1": 530, "symmetry": "Bu (⊥ b)", "relative_intensity": 12, "raman_active": false, "kinetic_energy": "O 77%, P 23%", "motion": "bends PO₄ groups"}, {"frequency_cm-1": 542, "symmetry": "Bg", "relative_intensity": null, "raman_active": true, "kinetic_energy": "O 78%, P 22%", "motion": "bends PO₄ groups"}, {"frequency_cm-1": 549, "symmetry": "Bu (⊥ b)", "relative_intensity": 8, "raman_active": false, "kinetic_energy": "O 71%, P 28%", "motion": "bends PO₄ groups"}, {"frequency_cm-1": 553, "symmetry": "Ag", "relative_intensity": null, "raman_active": true, "kinetic_energy": "O 74%, P 26%", "motion": "bends PO₄ groups"}, {"frequency_cm-1": 557, "symmetry": "Bg", "relative_intensity": null, "raman_active": true, "kinetic_energy": "O 79%, P 20%", "motion": "bends PO₄ groups"}, {"frequency_cm-1": 559, "symmetry": "Au (∥ b)", "relative_intensity": 3, "raman_active": false, "kinetic_energy": "O 80%, P 20%", "motion": "bends PO₄ groups"}, {"frequency_cm-1": 564, "symmetry": "Bu (⊥ b)", "relative_intensity": 0, "raman_active": false, "kinetic_energy": "O 78%, P 22%", "motion": "bends PO₄ groups"}, {"frequency_cm-1": 572, "symmetry": "Ag", "relative_intensity": null, "raman_active": true, "kinetic_energy": "O 77%, P 22%", "motion": "bends PO₄ groups"}, {"frequency_cm-1": 579, "symmetry": "Au (∥ b)", "relative_intensity": 0, "raman_active": false, "kinetic_energy": "O 80%, P 19%", "motion": "bends PO₄ groups"}, {"frequency_cm-1": 580, "symmetry": "Bg", "relative_intensity": null, "raman_active": true, "kinetic_energy": "O 78%, P 21%", "motion": "bends PO₄ groups"}, {"frequency_cm-1": 600, "symmetry": "Bu (⊥ b)", "relative_intensity": 30, "raman_active": false, "kinetic_energy": "O 70%, P 30%", "motion": "bends PO₄ groups"}, {"frequency_cm-1": 612, "symmetry": "Bg", "relative_intensity": null, "raman_active": true, "kinetic_energy": "O 71%, P 29%", "motion": "bends PO₄ groups"}, {"frequency_cm-1": 622, "symmetry": "Bg", "relative_intensity": null, "raman_active": true, "kinetic_energy": "O 80%, P 19%", "motion": "bends PO₄ groups"}, {"frequency_cm-1": 623, "symmetry": "Ag", "relative_intensity": null, "raman_active": true, "kinetic_energy": "O 75%, P 25%", "motion": "bends PO₄ groups"}, {"frequency_cm-1": 628, "symmetry": "Bu (⊥ b)", "relative_intensity": 0, "raman_active": false, "kinetic_energy": "O 79%, P 21%", "motion": "bends PO₄ groups"}, {"frequency_cm-1": 640, "symmetry": "Au (∥ b)", "relative_intensity": 0, "raman_active": false, "kinetic_energy": "O 72%, P 27%", "motion": "bends PO₄ groups"}, {"frequency_cm-1": 932, "symmetry": "Bu (⊥ b)", "relative_intensity": 80, "raman_active": false, "kinetic_energy": "O 64%, P 36%", "motion": "stretches P–O antisymmetrically"}, {"frequency_cm-1": 934, "symmetry": "Au (∥ b)", "relative_intensity": 13, "raman_active": false, "kinetic_energy": "O 71%, P 29%", "motion": "stretches P–O"}, {"frequency_cm-1": 935, "symmetry": "Ag", "relative_intensity": null, "raman_active": true, "kinetic_energy": "O 74%, P 25%", "motion": "stretches P–O"}, {"frequency_cm-1": 948, "symmetry": "Au (∥ b)", "relative_intensity": 1, "raman_active": false, "kinetic_energy": "O 87%", "motion": "stretches P–O"}, {"frequency_cm-1": 948, "symmetry": "Ag", "relative_intensity": null, "raman_active": true, "kinetic_energy": "O 87%", "motion": "stretches P–O"}, {"frequency_cm-1": 964, "symmetry": "Bu (⊥ b)", "relative_intensity": 45, "raman_active": false, "kinetic_energy": "O 79%, P 21%", "motion": "stretches P–O"}, {"frequency_cm-1": 968, "symmetry": "Bg", "relative_intensity": null, "raman_active": true, "kinetic_energy": "O 79%, P 21%", "motion": "stretches P–O"}, {"frequency_cm-1": 972, "symmetry": "Au (∥ b)", "relative_intensity": 0, "raman_active": false, "kinetic_energy": "O 96%", "motion": "stretches P–O symmetrically"}, {"frequency_cm-1": 980, "symmetry": "Ag", "relative_intensity": null, "raman_active": true, "kinetic_energy": "O 91%", "motion": "stretches P–O"}, {"frequency_cm-1": 982, "symmetry": "Bg", "relative_intensity": null, "raman_active": true, "kinetic_energy": "O 75%, P 25%", "motion": "stretches P–O"}, {"frequency_cm-1": 992, "symmetry": "Bu (⊥ b)", "relative_intensity": 15, "raman_active": false, "kinetic_energy": "O 75%, P 25%", "motion": "stretches P–O"}, {"frequency_cm-1": 1000, "symmetry": "Bg", "relative_intensity": null, "raman_active": true, "kinetic_energy": "O 61%, P 39%", "motion": "stretches P–O antisymmetrically"}, {"frequency_cm-1": 1013, "symmetry": "Ag", "relative_intensity": null, "raman_active": true, "kinetic_energy": "O 63%, P 37%", "motion": "stretches P–O antisymmetrically"}, {"frequency_cm-1": 1025, "symmetry": "Au (∥ b)", "relative_intensity": 45, "raman_active": false, "kinetic_energy": "O 58%, P 42%", "motion": "stretches P–O antisymmetrically"}, {"frequency_cm-1": 1046, "symmetry": "Ag", "relative_intensity": null, "raman_active": true, "kinetic_energy": "O 64%, P 36%", "motion": "stretches P–O antisymmetrically"}, {"frequency_cm-1": 1059, "symmetry": "Bu (⊥ b)", "relative_intensity": 60, "raman_active": false, "kinetic_energy": "O 57%, P 43%", "motion": "stretches P–O antisymmetrically"}, {"frequency_cm-1": 1067, "symmetry": "Bg", "relative_intensity": null, "raman_active": true, "kinetic_energy": "O 59%, P 41%", "motion": "stretches P–O antisymmetrically"}, {"frequency_cm-1": 1069, "symmetry": "Au (∥ b)", "relative_intensity": 0, "raman_active": false, "kinetic_energy": "O 63%, P 37%", "motion": "stretches P–O antisymmetrically"}, {"frequency_cm-1": 1074, "symmetry": "Ag", "relative_intensity": null, "raman_active": true, "kinetic_energy": "O 56%, P 44%", "motion": "stretches P–O antisymmetrically"}, {"frequency_cm-1": 1083, "symmetry": "Au (∥ b)", "relative_intensity": 100, "raman_active": false, "kinetic_energy": "O 56%, P 44%", "motion": "stretches P–O antisymmetrically"}, {"frequency_cm-1": 1084, "symmetry": "Bg", "relative_intensity": null, "raman_active": true, "kinetic_energy": "O 55%, P 45%", "motion": "stretches P–O antisymmetrically"}, {"frequency_cm-1": 1085, "symmetry": "Bu (⊥ b)", "relative_intensity": 32, "raman_active": false, "kinetic_energy": "O 56%, P 44%", "motion": "stretches P–O antisymmetrically"}, {"frequency_cm-1": 1119, "symmetry": "Bg", "relative_intensity": null, "raman_active": true, "kinetic_energy": "O 57%, P 43%", "motion": "stretches P–O antisymmetrically"}, {"frequency_cm-1": 1144, "symmetry": "Bu (⊥ b)", "relative_intensity": 0, "raman_active": false, "kinetic_energy": "O 58%, P 42%", "motion": "stretches P–O antisymmetrically"}]}}, "structure": {"cell": {"a": 17.691, "b": 6.862, "c": 8.155, "beta": 101.89}, "sites": [["K", "4e", 0, 0.0993, 0.25], ["Th", "8f", 0.1538, 0.4071, 0.0341], ["P", "4e", 0, 0.5995, 0.25], ["P", "8f", 0.1903, 0.0882, 0.6847], ["O", "8f", 0.0256, 0.2787, 0.9093], ["O", "8f", 0.0714, 0.4697, 0.2457], ["O", "8f", 0.1419, 0.0967, 0.1569], ["O", "8f", 0.154, 0.2534, 0.5713], ["O", "8f", 0.2027, 0.151, 0.8723], ["O", "8f", 0.2249, 0.4523, 0.3296]], "relaxed_in": "r²SCAN", "starting_structure": "a measured one from the Crystallography Open Database"}, "ground_state": {"method": "r²SCAN", "program": "dft", "energy_above_hull_meV_per_atom": 0, "magnetic_order": "none"}, "notes_on_the_results": {"notes": ["The second strongest line, at 932 cm⁻¹, is 80% as strong as the strongest, so a small error could make them change places. No line or strength counts as a value, since the structure is unstable.", "The Born charges, as means over directions and each element's atoms, are 1.28 for K, 5.55 for Th, 3.66 for P and −1.95 for O. A line's dipole needn't follow from the mean Born charges, since their principal values run from 2.50 to 4.80 for P and from −3.64 to −1.01 for O.", "An imaginary frequency means that in r²SCAN the crystal would distort along that vibration. Moving the atoms along the vibration at 32i cm⁻¹ would lower the space group to Cc."]}, "run_times": {"this_property": ["r²SCAN DFPT Γ-point phonons, permittivity and Born charges with their ground state (36 atoms, 30 k-points, further k-points of its own for the field's response): 2.3 min on 16 vCPUs (Intel Xeon)."]}}